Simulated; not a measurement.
{"material": "amorphous Ti₀.₆Be₀.₄O₁.₁₆N₀.₂₉ on 4H-SiC", "family": "amorphous insulators on GaN and silicon carbide", "design": {"channel": "4H-SiC", "host": "Ti", "guest": "Be", "share": 0.4, "nitrogen": 0.2}, "what": "one periodic stack of amorphous Ti₀.₆Be₀.₄O₁.₁₆N₀.₂₉ and 4H-SiC(0001), with two interfaces", "formula": "Be18Ti27C120H24N16O60Si120", "method": "Quenched from the melt with the learned potential PET-MAD, and partly relaxed in r²SCAN with the channel's inner planes held. The barriers use this stack's line-up, HSE06 edges for the channel, and dielectric-dependent PBE0 edges for the vibrating glass. The channel is two mirrored halves, whose backs are capped with hydrogen and face each other across a gap.", "check_against_measurements": {"summary": "Barriers for holes were compared with 18 photoemission values from three groups, mostly of simple oxides on GaN. A change of insulator within one group's values was 0.63 eV off, against 1.03 eV for predicting no change, but among the metal oxides alone it was hardly better than predicting no change. Barriers for electrons failed the same check (1.6 eV off, no better than no change), and oxynitrides, the interface's own dipole and the other properties are unchecked.", "properties": {"barrier for holes": {"bar": "missed, with an error in a change of 0.63 eV, where 0.5 was allowed and predicting no change gives 1.03", "least_change_taken_as_resolved": "0.65 eV"}}, "failed": {"barrier for electrons": "an error in a change of 1.63 eV, against a bar of 0.50 and 1.60 for predicting no change"}}, "known_limit": "Against 12 measured cases on GaN and SiC, ten of this method's conduction edges were within about 0.8 eV, as often high as low. MgO's was about 3 eV too low, and that of an oxide of Al and Ti 1.5 eV too high. So a change in the barrier for electrons between insulators was no better than predicting none.", "caveats": ["By our own rule, a cell is partly crystallised if its cations' strongest Bragg peak is over half a perfect crystal's. Glassy ones have 0.15 to 0.4 of it, and some lie between.", "The hybrid's gaps of these glasses can miss those of real films by about 2 eV either way. Silica's is 9.9 eV against a measured 8.9 (Afanas'ev and Stesmans, 2000), and MgO's barriers on GaN are 2.3 eV for holes and 0.1 for electrons, against a measured 1.2 and 2.8 (Supardan and colleagues, 2019)."], "quench_ps": 14.1, "partly_crystallised": false, "strongest_bragg_peak_of_the_cations": 0.242, "barriers_ev": {"electrons": -0.765, "holes": 1.334}, "r2scan_gap_at_one_k_point_ev": 1.113, "largest_force_left_ev_angstrom": 0.761, "structure_from_learned_potential": {"lattice_angstrom": [[9.228, 5.328, 0.0], [-9.228, 5.328, 0.0], [0.0, 0.0, 44.022]], "sites_fractional": [["Si", 0.9967, 0.4984, 0.6247], ["Si", 0.1636, 0.832, 0.6245], ["Si", 0.0029, 0.0056, 0.6225], ["Si", 0.1714, 0.34, 0.6213], ["Si", 0.3342, 0.6679, 0.6243], ["Si", 0.3293, 0.163, 0.6225], ["Si", 0.4985, 0.5046, 0.6219], ["Si", 0.6676, 0.8355, 0.6195], ["Si", 0.5019, 0.0009, 0.6213], ["Si", 0.6615, 0.3308, 0.6234], ["Si", 0.8289, 0.6695, 0.6234], ["Si", 0.8346, 0.1677, 0.6205], ["C", 0.1655, 0.6668, 0.6102], ["C", 0.332, 0.9974, 0.6084], ["C", 0.1683, 0.1696, 0.6075], ["C", 0.3356, 0.5054, 0.6071], ["C", 0.4988, 0.8341, 0.6078], ["C", 0.4965, 0.3339, 0.6091], ["C", 0.6654, 0.6673, 0.6072], ["C", 0.8358, 0.0015, 0.6069], ["C", 0.6674, 0.1686, 0.6075], ["C", 0.8294, 0.5007, 0.61], ["C", 0.9987, 0.8343, 0.6093], ["C", 0.0004, 0.3352, 0.6078], ["Si", 0.1665, 0.6667, 0.5665], ["Si", 0.3326, 0.9989, 0.5655], ["Si", 0.1672, 0.1671, 0.5652], ["Si", 0.3338, 0.5012, 0.565], ["Si", 0.4989, 0.833, 0.5651], ["Si", 0.499, 0.3334, 0.5657], ["Si", 0.6664, 0.6664, 0.5648], ["Si", 0.8343, 0.0004, 0.5647], ["Si", 0.6668, 0.1673, 0.565], ["Si", 0.8325, 0.5001, 0.5663], ["Si", 0.9998, 0.8333, 0.5659], ["Si", 0.0001, 0.3341, 0.5653], ["C", 0.1667, 0.5, 0.5511], ["C", 0.3333, 0.8333, 0.5511], ["C", 0.1667, 1.0, 0.5511], ["C", 0.3333, 0.3333, 0.5511], ["C", 0.5, 0.6667, 0.5511], ["C", 0.5, 0.1667, 0.5511], ["C", 0.6667, 0.5, 0.5511], ["C", 0.8333, 0.8333, 0.5511], ["C", 0.6667, 1.0, 0.5511], ["C", 0.8333, 0.3333, 0.5511], ["C", 0.0, 0.6667, 0.5511], ["C", 0.0, 0.1667, 0.5511], ["Si", 0.1667, 0.5, 0.5081], ["Si", 0.3333, 0.8333, 0.5081], ["Si", 0.1667, 1.0, 0.5081], ["Si", 0.3333, 0.3333, 0.5081], ["Si", 0.5, 0.6667, 0.5081], ["Si", 0.5, 0.1667, 0.5081], ["Si", 0.6667, 0.5, 0.5081], ["Si", 0.8333, 0.8333, 0.5081], ["Si", 0.6667, 1.0, 0.5081], ["Si", 0.8333, 0.3333, 0.5081], ["Si", 0.0, 0.6667, 0.5081], ["Si", 0.0, 0.1667, 0.5081], ["C", 0.1667, 0.6667, 0.4938], ["C", 0.3333, 0.0, 0.4938], ["C", 0.1667, 0.1667, 0.4938], ["C", 0.3333, 0.5, 0.4938], ["C", 0.5, 0.8333, 0.4938], ["C", 0.5, 0.3333, 0.4938], ["C", 0.6667, 0.6667, 0.4938], ["C", 0.8333, 0.0, 0.4938], ["C", 0.6667, 0.1667, 0.4938], ["C", 0.8333, 0.5, 0.4938], ["C", 0.0, 0.8333, 0.4938], ["C", 0.0, 0.3333, 0.4938], ["Si", 0.1667, 0.6667, 0.4509], ["Si", 0.3333, 0.0, 0.4509], ["Si", 0.1667, 0.1667, 0.4509], ["Si", 0.3333, 0.5, 0.4509], ["Si", 0.5, 0.8333, 0.4509], ["Si", 0.5, 0.3333, 0.4509], ["Si", 0.6667, 0.6667, 0.4509], ["Si", 0.8333, 0.0, 0.4509], ["Si", 0.6667, 0.1667, 0.4509], ["Si", 0.8333, 0.5, 0.4509], ["Si", 0.0, 0.8333, 0.4509], ["Si", 0.0, 0.3333, 0.4509], ["C", 1.0, 0.5, 0.4367], ["C", 0.1667, 0.8333, 0.4367], ["C", 0.0, 0.0, 0.4367], ["C", 0.1667, 0.3333, 0.4367], ["C", 0.3333, 0.6667, 0.4367], ["C", 0.3333, 0.1667, 0.4367], ["C", 0.5, 0.5, 0.4367], ["C", 0.6667, 0.8333, 0.4367], ["C", 0.5, 1.0, 0.4367], ["C", 0.6667, 0.3333, 0.4367], ["C", 0.8333, 0.6667, 0.4367], ["C", 0.8333, 0.1667, 0.4367], ["Si", 1.0, 0.5, 0.3937], ["Si", 0.1667, 0.8333, 0.3937], ["Si", 0.0, 0.0, 0.3937], ["Si", 0.1667, 0.3333, 0.3937], ["Si", 0.3333, 0.6667, 0.3937], ["Si", 0.3333, 0.1667, 0.3937], ["Si", 0.5, 0.5, 0.3937], ["Si", 0.6667, 0.8333, 0.3937], ["Si", 0.5, 1.0, 0.3937], ["Si", 0.6667, 0.3333, 0.3937], ["Si", 0.8333, 0.6667, 0.3937], ["Si", 0.8333, 0.1667, 0.3937], ["C", 0.1667, 0.6667, 0.3794], ["C", 0.3333, 0.0, 0.3794], ["C", 0.1667, 0.1667, 0.3794], ["C", 0.3333, 0.5, 0.3794], ["C", 0.5, 0.8333, 0.3794], ["C", 0.5, 0.3333, 0.3794], ["C", 0.6667, 0.6667, 0.3794], ["C", 0.8333, 0.0, 0.3794], ["C", 0.6667, 0.1667, 0.3794], ["C", 0.8333, 0.5, 0.3794], ["C", 0.0, 0.8333, 0.3794], ["C", 0.0, 0.3333, 0.3794], ["H", 0.1667, 0.6667, 0.3551], ["H", 0.3333, 0.0, 0.3551], ["H", 0.1667, 0.1667, 0.3551], ["H", 0.3333, 0.5, 0.3551], ["H", 0.5, 0.8333, 0.3551], ["H", 0.5, 0.3333, 0.3551], ["H", 0.6667, 0.6667, 0.3551], ["H", 0.8333, 0.0, 0.3551], ["H", 0.6667, 0.1667, 0.3551], ["H", 0.8333, 0.5, 0.3551], ["H", 0.0, 0.8333, 0.3551], ["H", 0.0, 0.3333, 0.3551], ["Si", 0.9986, 0.5027, 0.9997], ["Si", 0.1674, 0.8364, 0.9993], ["Si", 0.9989, 0.9985, 0.999], ["Si", 0.1667, 0.3356, 0.0013], ["Si", 0.3383, 0.6754, 0.998], ["Si", 0.3339, 0.1702, 0.9995], ["Si", 0.4991, 0.5015, 0.0004], ["Si", 0.6658, 0.8354, 0.9996], ["Si", 0.5033, 0.0031, 0.0002], ["Si", 0.6676, 0.3353, 0.0008], ["Si", 0.8332, 0.6689, 0.9999], ["Si", 0.8339, 0.1691, 0.9985], ["C", 0.1682, 0.6692, 0.0129], ["C", 0.3348, 0.0032, 0.0132], ["C", 0.1661, 0.167, 0.0142], ["C", 0.3334, 0.5048, 0.0138], ["C", 0.5016, 0.8369, 0.0146], ["C", 0.5001, 0.335, 0.0144], ["C", 0.6666, 0.6688, 0.0142], ["C", 0.8335, 0.002, 0.0135], ["C", 0.6686, 0.1691, 0.0144], ["C", 0.8333, 0.5029, 0.0147], ["C", 0.0003, 0.8341, 0.0143], ["C", 0.9996, 0.3358, 0.0137], ["Si", 0.1671, 0.6671, 0.0565], ["Si", 0.3335, 0.0006, 0.0567], ["Si", 0.1664, 0.1663, 0.0571], ["Si", 0.3334, 0.5014, 0.0569], ["Si", 0.5003, 0.8338, 0.0572], ["Si", 0.4999, 0.3335, 0.0572], ["Si", 0.6668, 0.6672, 0.057], ["Si", 0.8333, 0.0004, 0.0567], ["Si", 0.6672, 0.1668, 0.0571], ["Si", 0.8334, 0.5007, 0.0573], ["Si", 1.0, 0.8334, 0.057], ["Si", 0.9996, 0.3335, 0.057], ["C", 0.1667, 0.5, 0.0714], ["C", 0.3333, 0.8333, 0.0714], ["C", 0.1667, 1.0, 0.0714], ["C", 0.3333, 0.3333, 0.0714], ["C", 0.5, 0.6667, 0.0714], ["C", 0.5, 0.1667, 0.0714], ["C", 0.6667, 0.5, 0.0714], ["C", 0.8333, 0.8333, 0.0714], ["C", 0.6667, 1.0, 0.0714], ["C", 0.8333, 0.3333, 0.0714], ["C", 0.0, 0.6667, 0.0714], ["C", 0.0, 0.1667, 0.0714], ["Si", 0.1667, 0.5, 0.1144], ["Si", 0.3333, 0.8333, 0.1144], ["Si", 0.1667, 1.0, 0.1144], ["Si", 0.3333, 0.3333, 0.1144], ["Si", 0.5, 0.6667, 0.1144], ["Si", 0.5, 0.1667, 0.1144], ["Si", 0.6667, 0.5, 0.1144], ["Si", 0.8333, 0.8333, 0.1144], ["Si", 0.6667, 1.0, 0.1144], ["Si", 0.8333, 0.3333, 0.1144], ["Si", 0.0, 0.6667, 0.1144], ["Si", 0.0, 0.1667, 0.1144], ["C", 0.1667, 0.6667, 0.1287], ["C", 0.3333, 0.0, 0.1287], ["C", 0.1667, 0.1667, 0.1287], ["C", 0.3333, 0.5, 0.1287], ["C", 0.5, 0.8333, 0.1287], ["C", 0.5, 0.3333, 0.1287], ["C", 0.6667, 0.6667, 0.1287], ["C", 0.8333, 0.0, 0.1287], ["C", 0.6667, 0.1667, 0.1287], ["C", 0.8333, 0.5, 0.1287], ["C", 0.0, 0.8333, 0.1287], ["C", 0.0, 0.3333, 0.1287], ["Si", 0.1667, 0.6667, 0.1716], ["Si", 0.3333, 0.0, 0.1716], ["Si", 0.1667, 0.1667, 0.1716], ["Si", 0.3333, 0.5, 0.1716], ["Si", 0.5, 0.8333, 0.1716], ["Si", 0.5, 0.3333, 0.1716], ["Si", 0.6667, 0.6667, 0.1716], ["Si", 0.8333, 0.0, 0.1716], ["Si", 0.6667, 0.1667, 0.1716], ["Si", 0.8333, 0.5, 0.1716], ["Si", 0.0, 0.8333, 0.1716], ["Si", 0.0, 0.3333, 0.1716], ["C", 1.0, 0.5, 0.1858], ["C", 0.1667, 0.8333, 0.1858], ["C", 0.0, 0.0, 0.1858], ["C", 0.1667, 0.3333, 0.1858], ["C", 0.3333, 0.6667, 0.1858], ["C", 0.3333, 0.1667, 0.1858], ["C", 0.5, 0.5, 0.1858], ["C", 0.6667, 0.8333, 0.1858], ["C", 0.5, 1.0, 0.1858], ["C", 0.6667, 0.3333, 0.1858], ["C", 0.8333, 0.6667, 0.1858], ["C", 0.8333, 0.1667, 0.1858], ["Si", 1.0, 0.5, 0.2288], ["Si", 0.1667, 0.8333, 0.2288], ["Si", 0.0, 0.0, 0.2288], ["Si", 0.1667, 0.3333, 0.2288], ["Si", 0.3333, 0.6667, 0.2288], ["Si", 0.3333, 0.1667, 0.2288], ["Si", 0.5, 0.5, 0.2288], ["Si", 0.6667, 0.8333, 0.2288], ["Si", 0.5, 1.0, 0.2288], ["Si", 0.6667, 0.3333, 0.2288], ["Si", 0.8333, 0.6667, 0.2288], ["Si", 0.8333, 0.1667, 0.2288], ["C", 0.1667, 0.6667, 0.2431], ["C", 0.3333, 0.0, 0.2431], ["C", 0.1667, 0.1667, 0.2431], ["C", 0.3333, 0.5, 0.2431], ["C", 0.5, 0.8333, 0.2431], ["C", 0.5, 0.3333, 0.2431], ["C", 0.6667, 0.6667, 0.2431], ["C", 0.8333, 0.0, 0.2431], ["C", 0.6667, 0.1667, 0.2431], ["C", 0.8333, 0.5, 0.2431], ["C", 0.0, 0.8333, 0.2431], ["C", 0.0, 0.3333, 0.2431], ["H", 0.1667, 0.6667, 0.2674], ["H", 0.3333, 0.0, 0.2674], ["H", 0.1667, 0.1667, 0.2674], ["H", 0.3333, 0.5, 0.2674], ["H", 0.5, 0.8333, 0.2674], ["H", 0.5, 0.3333, 0.2674], ["H", 0.6667, 0.6667, 0.2674], ["H", 0.8333, 0.0, 0.2674], ["H", 0.6667, 0.1667, 0.2674], ["H", 0.8333, 0.5, 0.2674], ["H", 0.0, 0.8333, 0.2674], ["H", 0.0, 0.3333, 0.2674], ["O", 0.1982, 0.4225, 0.8617], ["O", 0.9831, 0.491, 0.6606], ["Ti", 0.4186, 0.1868, 0.8467], ["O", 0.8059, 0.9128, 0.8461], ["N", 0.367, 0.5439, 0.7147], ["Ti", 0.1895, 0.4086, 0.7362], ["Be", 0.9623, 0.1496, 0.7748], ["O", 0.8632, 0.0243, 0.906], ["O", 0.7545, 0.6719, 0.7417], ["O", 0.0515, 0.0993, 0.8598], ["Ti", 0.8491, 0.5125, 0.9379], ["N", 0.6384, 0.7958, 0.7117], ["O", 0.2319, 0.451, 0.8081], ["O", 0.7399, 0.3954, 0.7648], ["Ti", 0.6925, 0.2309, 0.7854], ["Ti", 0.9683, 0.1211, 0.937], ["Be", 0.151, 0.0988, 0.8876], ["Be", 0.9646, 0.0069, 0.8297], ["O", 0.9744, 0.6567, 0.9115], ["O", 0.3237, 0.1312, 0.6596], ["N", 0.1874, 0.3602, 0.6595], ["O", 0.8411, 0.5117, 0.8624], ["N", 0.034, 0.3608, 0.7109], ["O", 0.3368, 0.1902, 0.9619], ["O", 0.6608, 0.4837, 0.7051], ["O", 0.4888, 0.5605, 0.8419], ["Be", 0.223, 0.362, 0.8905], ["N", 0.1183, 0.7374, 0.8534], ["Ti", 0.4868, 0.8425, 0.9316], ["O", 0.5125, 0.2368, 0.8011], ["Ti", 0.3101, 0.8104, 0.8631], ["N", 0.9073, 0.9747, 0.7554], ["Ti", 0.8765, 0.7998, 0.7786], ["O", 0.1146, 0.9392, 0.7088], ["Be", 0.6528, 0.3326, 0.6957], ["O", 0.028, 0.0289, 0.6593], ["Ti", 0.1391, 0.699, 0.7528], ["O", 0.6754, 0.3329, 0.9637], ["O", 0.8222, 0.0883, 0.7097], ["Ti", 0.671, 0.9833, 0.6818], ["O", 0.605, 0.0229, 0.912], ["Be", 0.8891, 0.0071, 0.8732], ["O", 0.7591, 0.3466, 0.9117], ["Ti", 0.6513, 0.6528, 0.9418], ["Be", 0.7072, 0.4294, 0.8865], ["Be", 0.9775, 0.6375, 0.8755], ["N", 0.6863, 0.732, 0.7955], ["O", 0.8236, 0.1808, 0.7605], ["N", 0.0153, 0.9027, 0.8093], ["O", 0.8026, 0.6778, 0.6604], ["Ti", 0.8178, 0.5344, 0.7358], ["O", 0.7822, 0.2906, 0.8195], ["O", 0.9614, 0.6782, 0.7675], ["Ti", 0.6821, 0.174, 0.9381], ["Ti", 0.415, 0.0271, 0.7336], ["O", 0.1355, 0.2428, 0.7628], ["O", 0.3765, 0.4399, 0.9038], ["O", 0.3596, 0.7059, 0.9614], ["Be", 0.1537, 0.9998, 0.6736], ["O", 0.6708, 0.8418, 0.6566], ["O", 0.6009, 0.3125, 0.8602], ["O", 0.5186, 0.0152, 0.659], ["O", 0.1632, 0.549, 0.7564], ["Be", 0.7562, 0.3763, 0.8439], ["Ti", 0.571, 0.6391, 0.7567], ["Be", 0.7045, 0.8657, 0.8196], ["Ti", 0.42, 0.7435, 0.7195], ["O", 0.1655, 0.8452, 0.9621], ["N", 0.4905, 0.4966, 0.961], ["N", 0.2777, 0.8233, 0.7221], ["O", 0.8356, 0.1511, 0.6577], ["O", 0.3001, 0.1121, 0.7541], ["N", 0.6693, 0.5517, 0.9052], ["Ti", 0.0297, 0.8449, 0.9369], ["Ti", 0.1162, 0.0715, 0.7372], ["O", 0.5175, 0.0085, 0.9628], ["O", 0.3538, 0.983, 0.839], ["O", 0.5016, 0.1775, 0.7067], ["O", 0.6254, 0.2975, 0.6596], ["O", 0.9741, 0.1463, 0.8099], ["Ti", 0.5388, 0.5816, 0.8845], ["Ti", 0.3225, 0.3338, 0.9425], ["O", 0.0059, 0.6263, 0.7135], ["O", 0.654, 0.822, 0.9622], ["O", 0.3175, 0.1686, 0.8782], ["N", 0.4759, 0.4702, 0.7784], ["Be", 0.967, 0.4673, 0.6949], ["N", 0.8277, 0.6671, 0.9599], ["Ti", 0.7243, 0.9577, 0.7434], ["O", 0.4992, 0.5277, 0.6598], ["Be", 0.3326, 0.5158, 0.6754], ["O", 0.1693, 0.3292, 0.9637], ["O", 0.2429, 0.8185, 0.787], ["O", 0.3443, 0.6611, 0.6612], ["Be", 0.1295, 0.7965, 0.6984], ["O", 0.3458, 0.7893, 0.9023], ["Be", 0.5537, 0.5764, 0.8098], ["Ti", 0.143, 0.2889, 0.8283], ["O", 0.9817, 0.5028, 0.9626], ["O", 0.1603, 0.2021, 0.7082], ["O", 0.5529, 0.9684, 0.7155], ["Be", 0.3212, 0.551, 0.8361], ["O", 0.5145, 0.0412, 0.769], ["N", 0.4866, 0.7702, 0.7611], ["O", 0.565, 0.7298, 0.9098], ["O", 0.1531, 0.8449, 0.6618], ["Be", 0.4771, 0.1451, 0.6714], ["Ti", 0.4537, 0.8598, 0.7945], ["Ti", 0.1541, 0.8588, 0.8201], ["O", 0.1475, 0.2259, 0.9117], ["Be", 0.8625, 0.2543, 0.7253], ["O", 0.0951, 0.9488, 0.9042], ["Ti", 0.38, 0.2705, 0.7839], ["Ti", 0.0355, 0.2252, 0.6814], ["N", 0.8354, 0.1705, 0.9589], ["Ti", 0.6552, 0.6404, 0.687], ["O", 0.6341, 0.9546, 0.808], ["O", 0.3723, 0.7279, 0.8332], ["O", 0.2887, 0.2324, 0.8214], ["O", 0.8015, 0.3575, 0.7107], ["N", 0.9947, 0.9879, 0.96]]}, "structure_after_r2scan": {"lattice_angstrom": [[9.228, 5.328, 0.0], [-9.228, 5.328, 0.0], [0.0, 0.0, 44.022]], "sites_fractional": [["Si", 0.9978, 0.4975, 0.6262], ["Si", 0.1664, 0.8307, 0.6237], ["Si", 0.004, 0.0026, 0.6225], ["Si", 0.1712, 0.3369, 0.6211], ["Si", 0.335, 0.6649, 0.6244], ["Si", 0.3307, 0.1624, 0.6221], ["Si", 0.4986, 0.5009, 0.6214], ["Si", 0.6672, 0.8353, 0.6204], ["Si", 0.5014, 0.0002, 0.6202], ["Si", 0.6625, 0.3294, 0.6236], ["Si", 0.8291, 0.6661, 0.6238], ["Si", 0.8369, 0.1685, 0.6201], ["C", 0.166, 0.6643, 0.6106], ["C", 0.3324, 0.9969, 0.6078], ["C", 0.1683, 0.1671, 0.6075], ["C", 0.3357, 0.5026, 0.6071], ["C", 0.4989, 0.8325, 0.608], ["C", 0.4981, 0.3321, 0.6089], ["C", 0.6661, 0.6672, 0.608], ["C", 0.8363, 0.0001, 0.6076], ["C", 0.6687, 0.168, 0.6074], ["C", 0.831, 0.4988, 0.6106], ["C", 0.9992, 0.8318, 0.6096], ["C", 0.0017, 0.3359, 0.6081], ["Si", 0.1665, 0.6659, 0.5665], ["Si", 0.3327, 0.9989, 0.5651], ["Si", 0.1671, 0.1667, 0.5651], ["Si", 0.3337, 0.5006, 0.5649], ["Si", 0.4989, 0.8325, 0.5651], ["Si", 0.4993, 0.3331, 0.5655], ["Si", 0.6665, 0.6666, 0.5651], ["Si", 0.8344, 1.0, 0.5649], ["Si", 0.6673, 0.1675, 0.5649], ["Si", 0.8329, 0.4996, 0.5664], ["Si", 0.9996, 0.8327, 0.5659], ["Si", 0.0004, 0.3344, 0.5654], ["C", 0.1667, 0.5, 0.5511], ["C", 0.3333, 0.8333, 0.5511], ["C", 0.1667, 1.0, 0.5511], ["C", 0.3333, 0.3333, 0.5511], ["C", 0.5, 0.6667, 0.5511], ["C", 0.5, 0.1667, 0.5511], ["C", 0.6667, 0.5, 0.5511], ["C", 0.8333, 0.8333, 0.5511], ["C", 0.6667, 1.0, 0.5511], ["C", 0.8333, 0.3333, 0.5511], ["C", 0.0, 0.6667, 0.5511], ["C", 0.0, 0.1667, 0.5511], ["Si", 0.1667, 0.5, 0.5081], ["Si", 0.3333, 0.8333, 0.5081], ["Si", 0.1667, 1.0, 0.5081], ["Si", 0.3333, 0.3333, 0.5081], ["Si", 0.5, 0.6667, 0.5081], ["Si", 0.5, 0.1667, 0.5081], ["Si", 0.6667, 0.5, 0.5081], ["Si", 0.8333, 0.8333, 0.5081], ["Si", 0.6667, 1.0, 0.5081], ["Si", 0.8333, 0.3333, 0.5081], ["Si", 0.0, 0.6667, 0.5081], ["Si", 0.0, 0.1667, 0.5081], ["C", 0.1667, 0.6667, 0.4938], ["C", 0.3333, 0.0, 0.4938], ["C", 0.1667, 0.1667, 0.4938], ["C", 0.3333, 0.5, 0.4938], ["C", 0.5, 0.8333, 0.4938], ["C", 0.5, 0.3333, 0.4938], ["C", 0.6667, 0.6667, 0.4938], ["C", 0.8333, 0.0, 0.4938], ["C", 0.6667, 0.1667, 0.4938], ["C", 0.8333, 0.5, 0.4938], ["C", 0.0, 0.8333, 0.4938], ["C", 0.0, 0.3333, 0.4938], ["Si", 0.1667, 0.6667, 0.4509], ["Si", 0.3333, 0.0, 0.4509], ["Si", 0.1667, 0.1667, 0.4509], ["Si", 0.3333, 0.5, 0.4509], ["Si", 0.5, 0.8333, 0.4509], ["Si", 0.5, 0.3333, 0.4509], ["Si", 0.6667, 0.6667, 0.4509], ["Si", 0.8333, 0.0, 0.4509], ["Si", 0.6667, 0.1667, 0.4509], ["Si", 0.8333, 0.5, 0.4509], ["Si", 0.0, 0.8333, 0.4509], ["Si", 0.0, 0.3333, 0.4509], ["C", 1.0, 0.5, 0.4367], ["C", 0.1667, 0.8333, 0.4367], ["C", 0.0, 0.0, 0.4367], ["C", 0.1667, 0.3333, 0.4367], ["C", 0.3333, 0.6667, 0.4367], ["C", 0.3333, 0.1667, 0.4367], ["C", 0.5, 0.5, 0.4367], ["C", 0.6667, 0.8333, 0.4367], ["C", 0.5, 1.0, 0.4367], ["C", 0.6667, 0.3333, 0.4367], ["C", 0.8333, 0.6667, 0.4367], ["C", 0.8333, 0.1667, 0.4367], ["Si", 1.0, 0.5, 0.3937], ["Si", 0.1667, 0.8333, 0.3937], ["Si", 0.0, 0.0, 0.3937], ["Si", 0.1667, 0.3333, 0.3937], ["Si", 0.3333, 0.6667, 0.3937], ["Si", 0.3333, 0.1667, 0.3937], ["Si", 0.5, 0.5, 0.3937], ["Si", 0.6667, 0.8333, 0.3937], ["Si", 0.5, 1.0, 0.3937], ["Si", 0.6667, 0.3333, 0.3937], ["Si", 0.8333, 0.6667, 0.3937], ["Si", 0.8333, 0.1667, 0.3937], ["C", 0.1667, 0.6667, 0.3794], ["C", 0.3333, 0.0, 0.3794], ["C", 0.1667, 0.1667, 0.3794], ["C", 0.3333, 0.5, 0.3794], ["C", 0.5, 0.8333, 0.3794], ["C", 0.5, 0.3333, 0.3794], ["C", 0.6667, 0.6667, 0.3794], ["C", 0.8333, 0.0, 0.3794], ["C", 0.6667, 0.1667, 0.3794], ["C", 0.8333, 0.5, 0.3794], ["C", 0.0, 0.8333, 0.3794], ["C", 0.0, 0.3333, 0.3794], ["H", 0.1667, 0.6667, 0.3551], ["H", 0.3333, 0.0, 0.3551], ["H", 0.1667, 0.1667, 0.3551], ["H", 0.3333, 0.5, 0.3551], ["H", 0.5, 0.8333, 0.3551], ["H", 0.5, 0.3333, 0.3551], ["H", 0.6667, 0.6667, 0.3551], ["H", 0.8333, 0.0, 0.3551], ["H", 0.6667, 0.1667, 0.3551], ["H", 0.8333, 0.5, 0.3551], ["H", 0.0, 0.8333, 0.3551], ["H", 0.0, 0.3333, 0.3551], ["Si", 0.9984, 0.5002, 1.0], ["Si", 0.1669, 0.8338, 0.9995], ["Si", 0.9986, 0.9961, 0.9995], ["Si", 0.1667, 0.3336, 0.0015], ["Si", 0.3371, 0.6726, 0.9984], ["Si", 0.3334, 0.168, 1.0], ["Si", 0.4983, 0.4984, 0.001], ["Si", 0.6647, 0.8328, 0.9999], ["Si", 0.5021, 0.0002, 0.0004], ["Si", 0.6669, 0.3319, 0.0009], ["Si", 0.8334, 0.666, 0.0001], ["Si", 0.8343, 0.1664, 0.999], ["C", 0.1676, 0.667, 0.0131], ["C", 0.3341, 0.0009, 0.0133], ["C", 0.1657, 0.1653, 0.0144], ["C", 0.3329, 0.5027, 0.014], ["C", 0.501, 0.8345, 0.0148], ["C", 0.5, 0.3324, 0.0147], ["C", 0.6665, 0.6668, 0.0142], ["C", 0.8329, 0.9991, 0.0137], ["C", 0.6679, 0.1663, 0.0146], ["C", 0.8327, 0.4999, 0.0148], ["C", 0.0002, 0.8318, 0.0145], ["C", 0.9999, 0.3339, 0.0139], ["Si", 0.1669, 0.6666, 0.0566], ["Si", 0.3334, 0.0002, 0.0568], ["Si", 0.1662, 0.1658, 0.0571], ["Si", 0.3332, 0.501, 0.057], ["Si", 0.5002, 0.8335, 0.0572], ["Si", 0.4999, 0.333, 0.0573], ["Si", 0.6667, 0.6667, 0.0571], ["Si", 0.8329, 0.9998, 0.0568], ["Si", 0.6671, 0.1663, 0.0572], ["Si", 0.8332, 0.5002, 0.0573], ["Si", 0.9998, 0.8329, 0.0571], ["Si", 0.9996, 0.3332, 0.057], ["C", 0.1667, 0.5, 0.0714], ["C", 0.3333, 0.8333, 0.0714], ["C", 0.1667, 1.0, 0.0714], ["C", 0.3333, 0.3333, 0.0714], ["C", 0.5, 0.6667, 0.0714], ["C", 0.5, 0.1667, 0.0714], ["C", 0.6667, 0.5, 0.0714], ["C", 0.8333, 0.8333, 0.0714], ["C", 0.6667, 1.0, 0.0714], ["C", 0.8333, 0.3333, 0.0714], ["C", 0.0, 0.6667, 0.0714], ["C", 0.0, 0.1667, 0.0714], ["Si", 0.1667, 0.5, 0.1144], ["Si", 0.3333, 0.8333, 0.1144], ["Si", 0.1667, 1.0, 0.1144], ["Si", 0.3333, 0.3333, 0.1144], ["Si", 0.5, 0.6667, 0.1144], ["Si", 0.5, 0.1667, 0.1144], ["Si", 0.6667, 0.5, 0.1144], ["Si", 0.8333, 0.8333, 0.1144], ["Si", 0.6667, 1.0, 0.1144], ["Si", 0.8333, 0.3333, 0.1144], ["Si", 0.0, 0.6667, 0.1144], ["Si", 0.0, 0.1667, 0.1144], ["C", 0.1667, 0.6667, 0.1287], ["C", 0.3333, 0.0, 0.1287], ["C", 0.1667, 0.1667, 0.1287], ["C", 0.3333, 0.5, 0.1287], ["C", 0.5, 0.8333, 0.1287], ["C", 0.5, 0.3333, 0.1287], ["C", 0.6667, 0.6667, 0.1287], ["C", 0.8333, 0.0, 0.1287], ["C", 0.6667, 0.1667, 0.1287], ["C", 0.8333, 0.5, 0.1287], ["C", 0.0, 0.8333, 0.1287], ["C", 0.0, 0.3333, 0.1287], ["Si", 0.1667, 0.6667, 0.1716], ["Si", 0.3333, 0.0, 0.1716], ["Si", 0.1667, 0.1667, 0.1716], ["Si", 0.3333, 0.5, 0.1716], ["Si", 0.5, 0.8333, 0.1716], ["Si", 0.5, 0.3333, 0.1716], ["Si", 0.6667, 0.6667, 0.1716], ["Si", 0.8333, 0.0, 0.1716], ["Si", 0.6667, 0.1667, 0.1716], ["Si", 0.8333, 0.5, 0.1716], ["Si", 0.0, 0.8333, 0.1716], ["Si", 0.0, 0.3333, 0.1716], ["C", 1.0, 0.5, 0.1858], ["C", 0.1667, 0.8333, 0.1858], ["C", 0.0, 0.0, 0.1858], ["C", 0.1667, 0.3333, 0.1858], ["C", 0.3333, 0.6667, 0.1858], ["C", 0.3333, 0.1667, 0.1858], ["C", 0.5, 0.5, 0.1858], ["C", 0.6667, 0.8333, 0.1858], ["C", 0.5, 1.0, 0.1858], ["C", 0.6667, 0.3333, 0.1858], ["C", 0.8333, 0.6667, 0.1858], ["C", 0.8333, 0.1667, 0.1858], ["Si", 1.0, 0.5, 0.2288], ["Si", 0.1667, 0.8333, 0.2288], ["Si", 0.0, 0.0, 0.2288], ["Si", 0.1667, 0.3333, 0.2288], ["Si", 0.3333, 0.6667, 0.2288], ["Si", 0.3333, 0.1667, 0.2288], ["Si", 0.5, 0.5, 0.2288], ["Si", 0.6667, 0.8333, 0.2288], ["Si", 0.5, 1.0, 0.2288], ["Si", 0.6667, 0.3333, 0.2288], ["Si", 0.8333, 0.6667, 0.2288], ["Si", 0.8333, 0.1667, 0.2288], ["C", 0.1667, 0.6667, 0.2431], ["C", 0.3333, 0.0, 0.2431], ["C", 0.1667, 0.1667, 0.2431], ["C", 0.3333, 0.5, 0.2431], ["C", 0.5, 0.8333, 0.2431], ["C", 0.5, 0.3333, 0.2431], ["C", 0.6667, 0.6667, 0.2431], ["C", 0.8333, 0.0, 0.2431], ["C", 0.6667, 0.1667, 0.2431], ["C", 0.8333, 0.5, 0.2431], ["C", 0.0, 0.8333, 0.2431], ["C", 0.0, 0.3333, 0.2431], ["H", 0.1667, 0.6667, 0.2674], ["H", 0.3333, 0.0, 0.2674], ["H", 0.1667, 0.1667, 0.2674], ["H", 0.3333, 0.5, 0.2674], ["H", 0.5, 0.8333, 0.2674], ["H", 0.5, 0.3333, 0.2674], ["H", 0.6667, 0.6667, 0.2674], ["H", 0.8333, 0.0, 0.2674], ["H", 0.6667, 0.1667, 0.2674], ["H", 0.8333, 0.5, 0.2674], ["H", 0.0, 0.8333, 0.2674], ["H", 0.0, 0.3333, 0.2674], ["O", 0.2082, 0.4092, 0.8601], ["O", 0.9864, 0.489, 0.6625], ["Ti", 0.4147, 0.1511, 0.8492], ["O", 0.8123, 0.9107, 0.8472], ["N", 0.3677, 0.5215, 0.7128], ["Ti", 0.1965, 0.3892, 0.7354], ["Be", 0.9693, 0.1292, 0.7746], ["O", 0.8627, 0.0206, 0.9063], ["O", 0.7808, 0.6372, 0.7521], ["O", 0.0582, 0.0968, 0.8606], ["Ti", 0.8473, 0.5032, 0.9379], ["N", 0.6622, 0.746, 0.7165], ["O", 0.2503, 0.4318, 0.8068], ["O", 0.7612, 0.3633, 0.7694], ["Ti", 0.7074, 0.1882, 0.7899], ["Ti", 0.9687, 0.1153, 0.9373], ["Be", 0.151, 0.0874, 0.8888], ["Be", 0.9726, 0.998, 0.8316], ["O", 0.9727, 0.6434, 0.9111], ["O", 0.3266, 0.1325, 0.6595], ["N", 0.1867, 0.3518, 0.6596], ["O", 0.8326, 0.4895, 0.8628], ["N", 0.0343, 0.3426, 0.7123], ["O", 0.3363, 0.1874, 0.9624], ["O", 0.6597, 0.46, 0.7093], ["O", 0.4982, 0.5453, 0.8431], ["Be", 0.2257, 0.3513, 0.89], ["N", 0.1108, 0.6982, 0.8517], ["Ti", 0.4892, 0.8335, 0.9321], ["O", 0.5266, 0.2034, 0.8033], ["Ti", 0.3042, 0.7806, 0.8619], ["N", 0.9246, 0.9538, 0.755], ["Ti", 0.8956, 0.7914, 0.7833], ["O", 0.1445, 0.9444, 0.7083], ["Be", 0.6552, 0.3135, 0.6964], ["O", 0.0302, 0.0235, 0.6599], ["Ti", 0.1507, 0.683, 0.7537], ["O", 0.6753, 0.3273, 0.9638], ["O", 0.825, 0.0671, 0.7084], ["Ti", 0.6719, 0.998, 0.6786], ["O", 0.6049, 0.0119, 0.9129], ["Be", 0.8943, 0.0074, 0.8738], ["O", 0.7621, 0.3344, 0.9123], ["Ti", 0.6509, 0.6457, 0.9428], ["Be", 0.7031, 0.4078, 0.8875], ["Be", 0.9716, 0.6146, 0.8755], ["N", 0.6994, 0.7288, 0.7984], ["O", 0.838, 0.1572, 0.7615], ["N", 0.0293, 0.895, 0.8134], ["O", 0.8018, 0.665, 0.6611], ["Ti", 0.8124, 0.4906, 0.7398], ["O", 0.7915, 0.2611, 0.8239], ["O", 0.0087, 0.6838, 0.7809], ["Ti", 0.6819, 0.1648, 0.9388], ["Ti", 0.4199, 0.0085, 0.7342], ["O", 0.1423, 0.2264, 0.7628], ["O", 0.3764, 0.4336, 0.9043], ["O", 0.3584, 0.7001, 0.9617], ["Be", 0.1626, 0.0008, 0.6733], ["O", 0.6679, 0.8506, 0.6581], ["O", 0.5973, 0.2806, 0.8623], ["O", 0.517, 0.017, 0.6581], ["O", 0.2051, 0.5512, 0.7555], ["Be", 0.7527, 0.3467, 0.8462], ["Ti", 0.5989, 0.6235, 0.7605], ["Be", 0.7116, 0.8685, 0.821], ["Ti", 0.4185, 0.7135, 0.7215], ["O", 0.1637, 0.8393, 0.9623], ["N", 0.4898, 0.4926, 0.9617], ["N", 0.2854, 0.806, 0.7214], ["O", 0.8418, 0.1594, 0.6578], ["O", 0.3137, 0.0988, 0.7554], ["N", 0.6672, 0.5326, 0.9068], ["Ti", 0.0254, 0.8346, 0.9373], ["Ti", 0.1304, 0.0659, 0.7386], ["O", 0.5166, 0.0033, 0.9631], ["O", 0.3426, 0.9484, 0.8394], ["O", 0.5074, 0.1571, 0.7064], ["O", 0.6264, 0.2967, 0.6602], ["O", 0.9843, 0.129, 0.8095], ["Ti", 0.5452, 0.5709, 0.8855], ["Ti", 0.3223, 0.3296, 0.9427], ["O", 0.998, 0.587, 0.7217], ["O", 0.6517, 0.8163, 0.9623], ["O", 0.3171, 0.1471, 0.8801], ["N", 0.5054, 0.4535, 0.7818], ["Be", 0.9657, 0.4449, 0.6964], ["N", 0.8288, 0.6634, 0.9601], ["Ti", 0.7373, 0.9219, 0.7389], ["O", 0.4957, 0.5133, 0.6595], ["Be", 0.3355, 0.5053, 0.6737], ["O", 0.17, 0.3259, 0.9638], ["O", 0.2776, 0.8194, 0.7839], ["O", 0.3474, 0.653, 0.6612], ["Be", 0.1736, 0.8204, 0.6964], ["O", 0.35, 0.7764, 0.901], ["Be", 0.5736, 0.5649, 0.8128], ["Ti", 0.1552, 0.2716, 0.8274], ["O", 0.9811, 0.4987, 0.9629], ["O", 0.1669, 0.1954, 0.7086], ["O", 0.5573, 0.928, 0.7126], ["Be", 0.3327, 0.5322, 0.8352], ["O", 0.5319, 0.0255, 0.7655], ["N", 0.5097, 0.7543, 0.7611], ["O", 0.5686, 0.7182, 0.9105], ["O", 0.165, 0.847, 0.6611], ["Be", 0.477, 0.1434, 0.6709], ["Ti", 0.4617, 0.8358, 0.7942], ["Ti", 0.1374, 0.8056, 0.8161], ["O", 0.1495, 0.2177, 0.9119], ["Be", 0.866, 0.229, 0.7271], ["O", 0.0819, 0.9352, 0.9042], ["Ti", 0.4056, 0.2503, 0.7865], ["Ti", 0.0404, 0.2131, 0.6813], ["N", 0.8365, 0.1644, 0.9595], ["Ti", 0.6516, 0.6062, 0.6878], ["O", 0.6395, 0.9578, 0.8093], ["O", 0.3793, 0.7072, 0.8312], ["O", 0.3021, 0.2112, 0.8219], ["O", 0.7974, 0.3258, 0.7113], ["N", 0.9947, 0.9828, 0.9604]]}, "definitions": "The barrier for holes is the channel's valence edge less the insulator's, and that for electrons is the insulator's conduction edge less the channel's. By our own rule, the glass's valence edge passes over one filled level for every 20 anions, which in oxides usually puts it 0.2 to 0.7 eV under the highest, and with nitrogen can put it further. Its conduction edge passes over up to as many empty levels that are spread over fewer than ten atoms.", "run_times": ["r²SCAN and HSE06 on the channel's crystal (8 atoms): 8 s on 16 vCPUs (Intel Xeon).", "melt, quench and vibrations of the glass with PET-MAD, 6 runs (118 atoms): 3,501 to 4,304 s each on 4 vCPUs (AMD EPYC).", "r²SCAN relaxation of the glass in the DFT code, 6 runs (118 atoms): 172 to 465 s each on 16 vCPUs (AMD EPYC, Intel Xeon).", "levels of the glass in the DFT code, once with HSE06 and twice with dielectric-dependent PBE0, 6 runs (118 atoms): 264 to 665 s each on 16 vCPUs (AMD EPYC, Intel Xeon).", "melt and quench of the insulator on the channel with PET-MAD, 10 runs (289 atoms): 731 to 1,767 s each on 16 vCPUs (AMD EPYC, Intel Xeon).", "r²SCAN relaxation of the stack in the DFT code, 10 runs (385 atoms): 224 to 395 s each on 16 vCPUs (Intel Xeon)."]}